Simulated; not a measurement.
{"formula": "KNaS", "space_group": "Pnma", "property": "point defect", "of": {"defect": "K vacancy"}, "method": {"name": "HSE06 supercell at one k-point, with the atoms held where r²SCAN left them after a search in PBEsol, and corrected for its size", "program": "VASP 6.6.1, with our DFT code for the band gap and the permittivities, and pydefect 0.10.1 for the correction", "known_error": "This sort of defect wasn't checked systematically, but donors' levels deeper than 0.1 eV were 0.3 eV from measured ones on average, and anion vacancies' 0.5 eV; it binds localised holes less deeply than our study in r²SCAN, by up to 2 eV in the widest gaps."}, "notes": ["Charges from +1 to −1 were calculated, in a supercell of 48 atoms whose images lie 11.4 Å apart. There, at one mean-value k-point, away from Γ, VASP relaxed five defect structures with PBEsol, and then, with r²SCAN, the best at each charge that the defect held. A relaxation stops, often at its first step in the second functional, once it is predicted to gain under 4 meV more in the first or 8 meV in the second, and that gain is counted. One that runs out of steps may have up to 50 meV left. The size correction (after Kumagai and Oba) uses a static permittivity of 7.4 to 8.1 by axis.", "The remaining notes are on the crystal's structure and ground state.", "The gap in r²SCAN is typically 20 to 30% too narrow, by our tests."], "caution": "Some of these results are doubtful; see the notes after them.", "structure": {"cell": {"a": 7.783, "b": 4.632, "c": 8.297}, "sites": [["K", "4c", 0.0121, 0.25, 0.1845], ["Na", "4c", 0.146, 0.25, 0.5757], ["S", "4c", 0.282, 0.25, 0.8953]], "relaxed_in": "r²SCAN", "starting_structure": "a calculated one from the Materials Project"}, "values": {"host_band_gap_eV": 3.62, "stable_charges": [0, -1], "further_charges_may_be_stable": true, "transition_levels": [{"charges": "0/-1", "above_valence_band_eV": null, "below_conduction_band_eV": null}]}, "ground_state": {"method": "r²SCAN", "program": "our DFT code", "energy_above_hull_meV_per_atom": 0, "magnetic_order": "none"}, "notes_on_the_results": {"notes": ["VASP then ran HSE06 on two of the defect's structures and on the perfect cell, with the atoms held. Those are the states that were stable in r²SCAN or might become so, and the hybrid hasn't tested any other charge. The valence-band top is the perfect cell's highest level, moved by r²SCAN's step from its k-point to the true top, and the gap of 3.6 eV is HSE06's by our DFT code.", "As the Fermi level rises through the gap, the defect's charge goes from 0 to −1. (0/−1) isn't settled: at a charge of 0, the study in r²SCAN, with self-interaction taken out, traps its hole, and the hybrid binds it less than that study does, and by under 0.6 eV if at all, on a structure from that study. It isn't known whether the defect can turn positive.", "Counting from the valence-band top, the study from r²SCAN's energies, in the same gap, has (0/−1) at 0.93 eV. That study's energy at a charge of 0 isn't plain r²SCAN's, whose self-interaction tends to spread a carrier. The trapped hole's energy is taken from its orbital, as calculated in the same structure without that carrier.", "At a charge of −1, its 5 nearest S (at first 3.19 to 3.32 Å away) move about 0.15 Å outwards, its 6 nearest Na (at first 3.29 to 3.64 Å away) move about 0.2 Å inwards, and its 2 nearest K (at first 3.84 Å away) move about 0.2 Å inwards.", "With self-interaction taken out, the study in r²SCAN traps a hole 0.93 eV from the valence-band top, at a charge of 0. Methods can differ by half an eV or more on such a carrier, even on one structure.", "These further numbers aren't settled. A state at a charge of 0 isn't counted, since a carrier is bound less than in r²SCAN with its self-interaction taken out. If it is counted, then by HSE06's own states, at 0 and −1, (0/−1) lies 0.26 eV above the valence-band top.", "No starting structure put a second hole into the first one's distortion, so a state with two may lie lower than any here, which would deepen its level or add one.", "HSE06 often makes so wide a gap too narrow, by a few tenths of an eV or, in the widest, by over 2 eV, so levels may lie further from one edge or both than is given, and one just inside the true gap may be missed."]}, "run_times": {"this_property": ["Our DFT code, r²SCAN single point (12 atoms, 45 k-points): 6 s on 4 vCPUs (Intel Xeon Platinum 8488C).", "Our DFT code, HSE06 single point (12 atoms, 16 k-points): 25 s on 16 vCPUs (Intel Xeon).", "Our DFT code, r²SCAN single point with band energies (12 atoms, 72 k-points, bands at 4 k-points): 12 s on 4 vCPUs (Intel Xeon).", "Our DFT code, r²SCAN DFPT Γ-point phonons, permittivity and Born charges with their ground state (12 atoms, 45 k-points, further k-points of its own for the field's response): 42 s on 4 vCPUs (AMD EPYC 9R45).", "pydefect, finite-size charge corrections, 12 runs: 2 to 3 s each on 4 vCPUs (AMD EPYC), summing to 26 s.", "Its runs, timed or not, include those on the perfect crystal, and the semilocal search for the defect's structures."]}}